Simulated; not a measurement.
{"formula": "TiRuRhGa", "space_group": "F-43m", "property": "Bader charges", "method": {"name": "r²SCAN, with Bader's analysis of the density", "program": "our DFT code", "known_error": "In our tests on over 100 crystals, our DFT code's and VASP's mean charges of an element differed by 0.01 e in the median, and by about 0.3 e at most, in perchlorates, where our DFT code's match a calculation with all the electrons."}, "notes": ["A Bader charge is not an oxidation state: in a salt it's usually smaller, and in an alloy it also counts how the atoms share the space.", "Our own script averages the atoms' charges, and gives any maximum of the density on a bond between two like atoms of a non-metal or metalloid to those atoms.", "Electrons between the atoms, as in an electride, count as an atom's unless the density has a maximum there."], "structure": {"cell": {"a": 6.054}, "sites": [["Ti", "4a", 0, 0, 0], ["Ru", "4c", 0.25, 0.25, 0.25], ["Rh", "4d", 0.75, 0.75, 0.75], ["Ga", "4b", 0.5, 0.5, 0.5]], "relaxed_in": "r²SCAN", "starting_structure": "a calculated one from the Alexandria database"}, "values": {"mean_charges_e": {"Ti": 1.5, "Ru": -0.87, "Rh": -1.0, "Ga": 0.37}, "mean_basin_volumes_Å3": {"Ti": 8.8, "Ru": 17.5, "Rh": 17.4, "Ga": 11.7}}, "ground_state": {"method": "r²SCAN", "program": "our DFT code", "energy_above_hull_meV_per_atom": 0, "magnetic_order": "none"}, "run_times": {"this_property": ["Our DFT code, r²SCAN single point with Bader charges (4 atoms, 16×16×16 k-mesh): 15 s on 4 vCPUs (AMD EPYC)."]}}